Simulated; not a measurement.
{"formula": "K2CoTe3O12", "space_group": "R-3m", "property": "relaxed structure and formation energy", "method": {"name": "r²SCAN", "program": "our DFT code", "known_error": "On oxides and halides in our tests, it missed measured formation enthalpies by 0.07 eV per atom and volumes by 1% on average. Its competing phases and elements may have used any of our builds. Put on one zero, their energies agreed within 0.13 meV per atom in nine of ten, but about one magnetic run in fifty ended in another state."}, "notes": ["A learned potential took the relaxation's first steps, and DFT finished it. No distortion of lower symmetry was looked for, except any that an order of spins or orbitals brings, so the crystal may be unstable against one.", "The values with spin–orbit coupling rest on a further run, with no atom moved and the spins started along c. All the others leave it out. In our tests on six compounds, our DFT code and VASP differed by 0.01 eV per atom on average in the coupling's effect on the formation energy.", "The hull is built from a list of measured and predicted phases of these elements, in the same method. Most of those were relaxed by a learned potential and then loosely by DFT, which in a few left the potential's cell as it was.", "In our tests the cohesive energies of 22 transition metals missed by 0.4 eV per atom on average, and a compound carries its elements' errors in proportion.", "A label such as O1 counts that element's sites, in the structure's order.", "Our list of phases has no other structure of this formula, so none was compared.", "Its gap is called direct or indirect in the zone of the magnetic cell, which is twice as large as the crystal's primitive cell and folds its bands.", "r²SCAN can choose the wrong magnetic order, or give one to a crystal that really has none."], "caution": "Some of these results are doubtful; see the notes after them.", "structure": {"cell": {"a": 7.127, "c": 16.758}, "sites": [["K", "6c", 0, 0, 0.3663], ["Co", "3a", 0, 0, 0], ["Te", "9d", 0.5, 0, 0.5], ["O", "18h", 0.1282, 0.8718, 0.9418], ["O", "18h", 0.1319, 0.8681, 0.1964]], "relaxed_in": "r²SCAN", "before_relaxation": {"source": "a guess, made by putting other elements into another crystal's structure, and relaxing or resizing it with learned potentials", "space_group": "R-3m", "cell": {"a": 7.114, "c": 16.743}, "sites": [["K", "6c", 0, 0, 0.3652], ["Co", "3a", 0, 0, 0], ["Te", "9d", 0.5, 0, 0.5], ["O", "18h", 0.1283, 0.8717, 0.9418], ["O", "18h", 0.1318, 0.8682, 0.1968]]}}, "values": {"formation_energy_eV_per_atom": -1.262, "energy_above_hull_meV_per_atom": 0, "cohesive_energy_eV_per_atom": 3.89, "band_gap_eV": 0.6, "gap_is_direct": false, "least_direct_gap_eV": 0.74, "density_g_per_cm3": 4.81, "volume_Å3_per_atom": 13.65, "magnetic_order": "antiferromagnetic", "kind_of_order_is_decided_in_this_method": true, "net_moment_μB_per_formula_unit": 0.0, "formation_energy_with_spin_orbit_eV_per_atom": -1.251, "band_gap_with_spin_orbit_eV": 0.59, "dimensions_of_bonding": 3, "is_polar": false, "nearest_neighbours_Å": {"Co–O": 1.86, "Te–O": 1.88, "K–O": 2.96}, "neighbours": {"K": "9 O (3 at 2.96, 3 at 3.04 and 3 at 3.28 Å) [9 more O at 3.62 to 3.70 Å]", "Co": "6 O at 1.86 Å [CoO₆ octahedron, angles 85 to 95°]", "Te": "6 O (2 at 1.88 and 4 at 1.95 Å) [TeO₆ octahedron, angles 85 to 95°]", "O1": "1 Co at 1.86 Å, 1 Te at 1.88 Å (Co–O–Te 136°) and 1 K at 2.96 Å", "O2": "2 Te at 1.95 Å (133° apart) and 2 K at 3.04 and 3.28 Å"}, "lowest_mixture_of_other_formulas": [{"formula": "KTe2O6", "space_group": "C2/m", "share_of_atoms": 0.625, "formation_energy_eV_per_atom": -1.263, "structure_is_from": "the Materials Project"}, {"formula": "KCo4O8", "space_group": "I4/m", "share_of_atoms": 0.181, "formation_energy_eV_per_atom": -1.361, "structure_is_by_analogy": true}, {"formula": "K2Te2O7", "space_group": "Imma", "share_of_atoms": 0.153, "formation_energy_eV_per_atom": -1.363, "structure_is_by_analogy": true}, {"formula": "O2", "space_group": "C2/m", "share_of_atoms": 0.042, "formation_energy_eV_per_atom": -0.028, "structure_is_from": "the Materials Project"}], "energy_above_that_mixture_meV_per_atom": -18}, "notes_on_the_results": {"notes": ["Through its 6 O, Co shares corners with 6 Te. Through its 6 O, Te shares corners with 2 Co and 4 Te (Te–O–Te 133°). That count leaves out K.", "The formation energy is relative to bcc K, ferromagnetic fcc Co (lower in r²SCAN than its usual form), trigonal Te and O₂ molecules.", "The relaxed crystal is itself among the listed phases, one built by analogy with a form of K₂TiTe₃O₁₂.", "In its magnetic order, a distortion strains the crystal by up to 0.4% and shifts atoms by up to 0.04 Å, which is averaged out in the structure that is given. Before that averaging, Co has 6 O (2 at 1.84 and 4 at 1.87 Å).", "Without a U, the gap in r²SCAN of a compound with moments on an open d shell can be several times too narrow."]}, "run_times": {"relaxation_and_ground_state": ["The learned potential PET-OMat, first guess at the structure, which DFT may not use (18 atoms): 14 s on 4 vCPUs (AMD EPYC).", "Our DFT code, r²SCAN single point, 3 runs (18 atoms): from 11 s (4×4×4 k-mesh, light settings) to 22 s (50 k-points, spin-polarised) on 4 vCPUs (Intel Xeon), summing to 50 s.", "Our DFT code, r²SCAN single point, 7 runs: from 5 s (36 atoms, 32 k-points, spin-polarised, light settings) to 15 s (18 atoms, 196 k-points, spin-polarised) on 16 vCPUs, summing to 80 s.", "Our DFT code, r²SCAN relaxation, 3 runs (18 atoms): from 9 s (4×4×4 k-mesh, 6 steps) to 35 s (196 k-points, 3 steps) on 16 vCPUs (Intel Xeon), summing to 65 s.", "Our DFT code, r²SCAN single point, 8 runs (18 atoms, spin-polarised): from 36 s (4×4×4 k-mesh, light settings) to 4.0 min (196 k-points) on 4 vCPUs (Intel Xeon), summing to 12 min.", "Our DFT code, r²SCAN relaxation (18 atoms, 196 k-points, spin-polarised, 5 steps): 6.4 min on 4 vCPUs (Intel Xeon).", "Our DFT code, r²SCAN single point, 41 runs: from 11 s (18 atoms, 60 k-points, spin-polarised, light settings) to 4.1 min (36 atoms, 96 k-points, spin-polarised) on 4 vCPUs (Intel Xeon), summing to 47 min.", "Our DFT code, r²SCAN relaxation, 7 runs (spin-polarised): from 31 s (36 atoms, 48 k-points, 6 steps) to 2.1 min (36 atoms, 48 k-points, 8 steps) on 16 vCPUs (Intel Xeon), summing to 7.3 min.", "Our DFT code, r²SCAN relaxation, 4 runs: from 22 s (18 atoms, 196 k-points, 4 steps) to 97 s (36 atoms, 49 k-points, spin-polarised, 6 steps) on 4 vCPUs (Intel Xeon), summing to 4.2 min.", "Our DFT code, r²SCAN single point with band energies (36 atoms, 96 k-points, bands at 78 k-points, spin-polarised): 1.9 min on 16 vCPUs (Intel Xeon).", "Our DFT code, r²SCAN single point with band energies, 2 runs (36 atoms, spin-polarised): 70 s (30 k-points, bands at 12 k-points) and 2.0 min (96 k-points, bands at 15 k-points) on 4 vCPUs (Intel Xeon).", "Our DFT code, r²SCAN+SOC single point with band energies (36 atoms, 30 k-points, bands at 12 k-points): 9.4 min on 16 vCPUs (Intel Xeon).", "Together these used 11 vCPU-hours."]}}